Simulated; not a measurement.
{"formula": "NaMnAlF6", "space_group": "P-31c", "property": "a calculation that gave no result", "of": {"calculation": "magnetocrystalline anisotropy", "settings": {"functional": "r2SCAN", "self-consistent": false}}, "method": {"name": "magnetocrystalline anisotropy, for the crystal as relaxed in r²SCAN+U (U = 1.7 eV on Mn)", "program": "dft"}, "notes": ["The remaining notes are on the crystal's structure and ground state.", "In our tests on five chlorides and bromides, the gap in r²SCAN with a U was up to 1.5 eV too narrow. We have tested no fluoride, whose gap may be several eV too narrow.", "r²SCAN+U can choose the wrong magnetic order, or give one to a crystal that really has none."], "caution": "The crystal's structure or ground state is in some doubt; see the notes after the results.", "structure": {"cell": {"a": 5.234, "c": 8.795}, "sites": [["Na", "2c", "1/3", "2/3", 0.25], ["Mn", "2b", 0, 0, 0], ["Al", "2d", "2/3", "1/3", 0.25], ["F", "12i", 0.0589, 0.3723, 0.6321]], "relaxed_in": "r²SCAN+U (U = 1.7 eV on Mn)", "starting_structure": "a calculated one from the Alexandria database"}, "ground_state": {"method": "r²SCAN+U", "program": "dft", "energy_above_hull_meV_per_atom": 18, "magnetic_order": "antiferromagnetic", "kind_of_order_is_decided_in_this_method": false}, "notes_on_the_results": {"notes": ["The anisotropy is not settled, since spin–orbit coupling cants the spins or mixes the levels too strongly for second variation to hold. Second variation gives K = −0.139 MJ/m³, which isn't given as a value. Spin–orbit coupling is added to the collinear state by second variation. In r²SCAN the spin moments within atomic spheres are Mn ±4.31 μB. This calculation leaves out the U, so its moments and gap differ from the ground state's. Without spin–orbit coupling, and on a rough k-mesh, the gap is about 4.5 eV. The finest k-mesh has 384 points, with 120 empty bands and a smearing of 0.05 eV.", "The remaining notes are on the crystal's structure and ground state.", "The magnetic order is undecided, since the lowest states are too close to rank with confidence.", "The gap depends on the order: in r²SCAN+U and on the same k-points, another state, with a net moment of 5.0 μB per formula unit, has a gap that is 0.42 eV narrower."]}, "run_times": {"this_calculation": ["r²SCAN single point with force-theorem magnetic anisotropy (18 atoms, 48 k-points, spin-polarised): 49 s on 4 vCPUs (Intel Xeon).", "r²SCAN single point with force-theorem magnetic anisotropy (18 atoms, 48 k-points, 384-point k-mesh for the non-self-consistent bands, spin-polarised): 58 s on 16 vCPUs (Intel Xeon).", "pymatgen, Ewald sums of magnetic dipoles: 1 s on 4 vCPUs (AMD EPYC).", "Together these used 19 vCPU-minutes."]}}